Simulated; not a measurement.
{"formula": "CsCeSiS4", "space_group": "Pnma", "property": "a calculation that gave no result", "of": {"calculation": "the electrons' response", "settings": {"functional": "hse06"}}, "method": {"name": "the electrons' response in HSE06, for the crystal as relaxed in r²SCAN+rVV10", "program": "dft"}, "notes": ["The remaining notes are on the crystal's structure and ground state.", "r²SCAN leaves the 4f electron of trivalent Ce at the Fermi level, which can make an insulator a metal. A partly filled 4f shell has several states in r²SCAN, and a calculation can end in one that is up to 0.1 eV per atom above the lowest.", "r²SCAN+rVV10 can choose the wrong magnetic order, or give one to a crystal that really has none."], "caution": "The crystal's structure or ground state is in some doubt; see the notes after the results.", "structure": {"cell": {"a": 17.785, "b": 6.665, "c": 6.46}, "sites": [["Cs", "4c", 0.217, 0.25, 0.0082], ["Ce", "4c", 0.4769, 0.25, 0.2118], ["Si", "4c", 0.4124, 0.25, 0.7152], ["S", "4c", 0.0283, 0.25, 0.8676], ["S", "4c", 0.3421, 0.25, 0.4539], ["S", "8d", 0.1056, 0.4988, 0.4114]], "relaxed_in": "r²SCAN+rVV10", "starting_structure": "a calculated one from the Materials Project"}, "ground_state": {"method": "r²SCAN+rVV10", "program": "dft", "energy_above_hull_meV_per_atom": 0, "magnetic_order": "ferromagnetic", "kind_of_order_is_decided_in_this_method": false}, "notes_on_the_results": {"notes": ["The electrons, or their response, did not reach self-consistency.", "The remaining notes are on the crystal's structure and ground state.", "The magnetic order is undecided, since the lowest states are too close to rank with confidence.", "Beside the open 4f shell of trivalent Ce, the gap in r²SCAN+rVV10 usually opens at the 4f levels, and one of this size was typically a third of HSE06's in our tests."]}, "run_times": {"this_calculation": ["HSE06 single point (28 atoms, 12 k-points, spin-polarised): 14 min on 16 vCPUs (Intel Xeon).", "HSE06 DFPT permittivity and Born charges with their ground state, stopped by an error, 2 runs (28 atoms, 12 k-points, spin-polarised): 84 to 94 min each on 32 vCPUs (Intel Xeon).", "Together these used 99 vCPU-hours."]}}